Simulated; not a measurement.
{"formula": "ScZrPd2", "space_group": "P4/mmm", "property": "plasma frequency and Fermi velocity", "method": {"name": "r²SCAN", "program": "The DFT code and BoltzTraP2 26.3.1", "known_error": "In our tests on 28 metals, its plasma frequencies missed the measured ones by 13% in the median and were mostly too high, most of all in the magnets Fe and FeSn, at 1.7 and 2.6 times the measured."}, "notes": ["BoltzTraP2 interpolated the bands from 270 irreducible k-points. The sums over the Fermi surface are at 300 K, without spin–orbit coupling. The plasma frequency is Drude's, unscreened. All electrons are taken to have one mean free path λ, which isn't calculated. Correlations that make electrons heavier are left out."], "values": {"plasma_frequency_eV": 5.98, "rms_fermi_velocity_1e5_m_per_s": 5.35, "resistivity_times_mean_free_path_1e-16_ohm_m2": 7.69, "lowest_plasma_frequency_eV": 5.78, "highest_plasma_frequency_eV": 6.37, "resistivity_times_mean_free_path_along_best_axis_1e-16_ohm_m2": 6.96, "resistivity_times_mean_free_path_along_worst_axis_1e-16_ohm_m2": 8.11}, "structure": {"cell": {"a": 4.765, "c": 3.221}, "sites": [["Sc", "1a", 0, 0, 0], ["Zr", "1c", 0.5, 0.5, 0], ["Pd", "2e", 0, 0.5, 0.5]], "relaxed_in": "r²SCAN", "starting_structure": "a calculated one from the Alexandria database"}, "ground_state": {"method": "r²SCAN", "program": "dft", "energy_above_hull_meV_per_atom": 58, "magnetic_order": "none"}, "notes_on_the_results": {"notes": ["The plasma frequency is 5.78 eV in the ab plane and 6.37 along c, with a root mean square of 5.98. On their own k-mesh, these sums have 0.88 states per eV and atom at the Fermi level.", "The resistivity times λ is 8.11 × 10⁻¹⁶ Ω m² in the ab plane and 6.96 along c, with a harmonic mean of 7.69."]}, "run_times": {"this_property": ["r²SCAN single point with band energies, 3 runs (4 atoms, 588 k-points): from 5 s (bands at 110 k-points) to 21 s (bands at 320 k-points) on 4 vCPUs, summing to 43 s.", "BoltzTraP2, band interpolation and Boltzmann transport, 2 runs (4 atoms, 4 bands): 9 s (110 irreducible k-points) and 10 s (270 irreducible k-points) on 4 vCPUs (AMD EPYC).", "Together these used 4.1 vCPU-minutes."]}}